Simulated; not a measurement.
{"formula": "GaOCl", "space_group": "Pmmn", "property": "Bader charges", "method": {"name": "r²SCAN+rVV10, with Bader's analysis of the density", "program": "our DFT code", "known_error": "In our tests on over 100 crystals, our DFT code's and VASP's mean charges of an element differed by 0.01 e in the median, and by about 0.3 e at most, in perchlorates, where our DFT code's match a calculation with all the electrons."}, "notes": ["A Bader charge is not an oxidation state: in a salt it's usually smaller, and in an alloy it also counts how the atoms share the space.", "Our own script averages the atoms' charges, and gives any maximum of the density on a bond between two like atoms of a non-metal or metalloid to those atoms.", "The remaining notes are on the crystal's structure and ground state.", "The gap in r²SCAN+rVV10 is typically 20 to 30% too narrow, by our tests."], "values": {"mean_charges_e": {"Ga": 1.91, "O": -1.32, "Cl": -0.59}, "mean_basin_volumes_Å3": {"Ga": 7.8, "O": 12.0, "Cl": 27.8}}, "structure": {"origin_choice": 2, "cell": {"a": 3.245, "b": 3.725, "c": 7.871}, "sites": [["Ga", "2a", 0.25, 0.25, 0.1141], ["O", "2b", 0.25, 0.75, 0.0497], ["Cl", "2b", 0.25, 0.75, 0.6722]], "relaxed_in": "r²SCAN+rVV10", "starting_structure": "a calculated one from the Alexandria database"}, "ground_state": {"method": "r²SCAN+rVV10", "program": "our DFT code", "energy_above_hull_meV_per_atom": 4, "magnetic_order": "none"}, "run_times": {"this_property": ["Our DFT code, r²SCAN+rVV10 single point with Bader charges (6 atoms, 400 k-points): 14 s on 4 vCPUs (Intel Xeon)."]}}